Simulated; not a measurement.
{"step": "Cu(acac)* → Cu(CH3C(O)CHC(CH2)O)* + H*", "abbreviations": {"acac": "acetylacetonate, C5H7O2"}, "face": "θ-CuAl₂(001)", "about": "Part of a network of reactions for the thermal atomic layer deposition of CuAl2 on itself. The slab was cut from the crystal at rev-vdW-DF2's lattice (a = 6.044, c = 4.870 Å), and is 7.1 Å thick, with its lowest 55% of atoms held and Al outermost. In rev-vdW-DF2 it had the lowest surface energy of 29 endings of 9 low-index faces that aren't polar, each in its smallest cell, at chemical potentials midway between those of the film's equilibria with its two neighbouring solids. In rev-vdW-DF2's tests of this slab with Cl, CO and an adatom, a finer k-mesh than the energies' moved an energy of adsorption by up to 0.07 eV (5.8%), a wider cell (where the site was the same) by 0.02 eV (1.8%), and more held layers by 0.10 eV (8.0%), where the percentages are of those energies' mean size. The film is taken to be this form of the crystal, though it may grow in another, or be amorphous.", "method": "Plane-wave PAW DFT in our DFT code. rev-vdW-DF2 made the structures and vibrations, from starts that learned potentials proposed, and r²SCAN+rVV10, optB88-vdW and RPBE are single points on those structures. optB88-vdW is close kin to rev-vdW-DF2, so their agreement shows little, and RPBE has no dispersion, so it binds large fragments too weakly. A star marks what is adsorbed. Each fragment is alone in its cell on a clean face, where a film that grows is crowded and rough. Energies are electronic, with no zero-point energy unless they say so. The slab is Al64Cu24, with its lowest 48 atoms held, in a cell of 1.46 nm² by 25 Å, with a dipole correction. Its k-mesh is 3×3 for structures and 3×3 for energies, which are extrapolated from a Gaussian smearing of 0.2 eV. Each energy had a search for lower electronic states. rev-vdW-DF2's also tested for a magnet, and the other methods have spin only where it found one. Wavenumbers are with the slab held still, so by the reduced mass the stretch of a bond to one of its atoms is too low, by up to about half where that atom is much the lighter. Reactants and products are each at their lowest found, and apart, from runs that aren't among those timed here. Atoms count as bonded within 1.22 times the sum of their covalent radii plus 0.1 Å, and hollows of different stacking aren't told apart.", "search": "The learned potential PET-MAD began 18 scans and 40 guesses with the bonds half made, and refined the lowest, which it also tried at 24 other places. Another learned potential climbed from 32 copies of the lowest tops. DFT tried 4 of the lowest paths, and a lower one may exist. Moves between sites and conformers are taken to be faster than the step. One calculator jumped between all these structures, which is the likely cause of any warning on its trajectory's energy.", "known_errors": ["Against 15 barriers of small molecules on Ru, Rh, Ir and NiAl, derived from measurements (three are those of functionals that match molecular beams, one of them RPBE), the mean absolute error was 0.41 eV (46% of the mean size) in rev-vdW-DF2, 0.50 (55%) in r²SCAN+rVV10, 0.35 (39%) in optB88-vdW and 0.16 (18%) in RPBE. On average rev-vdW-DF2 put the 7 from the gas 0.56 eV (77%) too low, the 5 splittings on the surface 0.29 eV (31%) too low and the 3 recombinations 0.28 eV (22%) too high. In rev-vdW-DF2, 29 differences between them of over 0.2 eV (0.87 on average) were 58% off, and 86% had the right sign. So rev-vdW-DF2 missed our pass mark (0.2 eV and 25%, with differences under 50% off and 85% right in sign). RPBE met it. Trends between faces are barely tested. No measured case had a halogen, a precursor or a large ligand, or was on Mo or a silicide.", "In all 26 whole reactions that were checked against tabulated enthalpies (of metal halides, carbonyls and RuO₄), all four methods put the way from the gaseous precursor to the film too far uphill, by a mean 1.6 to 1.9 eV a molecule (47% to 57% of the mean size). Their spread doesn't show this error, and how it's shared among the steps is unknown.", "A random 162 steps were searched again on PET-MAD alone, about three times as hard and from another seed. In rev-vdW-DF2 its top was over 0.1 eV lower (about 14% of a typical barrier) in 24, and that much higher in 11. Only 10 of the lower ones were converged saddles that lead to the products, and those were at most 0.5 eV lower.", "As a test of the program alone, VASP made r²SCAN+rVV10 single points on the same structures for 1099 steps of smaller fragments without spin. Its barriers differed from our DFT code's by a mean 0.004 eV (0.6% of their mean size), and by at most 0.03."], "outcome": "The top is a saddle that was converged on DFT's forces, with a negative curvature along its mode. DFT relaxations from its two sides gave the structures before and after it. Those could stop at 0.05 eV/Å, so either may be a shelf and no true minimum.", "top_above_the_reactants_eV": {"rev-vdW-DF2": 1.42, "r²SCAN+rVV10": 1.63, "optB88-vdW": 1.51, "RPBE": 1.29, "range": "0.34 eV, 23% of their mean size (0.21 eV without RPBE)"}, "reaction_energy_eV": {"rev-vdW-DF2": 0.48, "r²SCAN+rVV10": 0.6, "optB88-vdW": 0.56, "RPBE": 0.33, "range": "0.27 eV, 55% of their mean size (0.12 eV without RPBE)", "signs": "agree"}, "rates": {"about": "By transition-state theory, at kT/h over the highest in free energy of the top and the two sides, with no tunnelling, diffusion or count of equivalent paths. Where two fragments meet, a constant is per site, and is to be multiplied by both coverages. The adsorbate's atoms vibrate harmonically on a rigid slab, with imaginary modes and those under 50 cm⁻¹ raised to that, which understates the entropy of what is loosely bound.", "°C": [200, 300, 400], "forward": {"rev-vdW-DF2_zero_point_change_to_the_top_eV": -0.17, "rev-vdW-DF2_prefactor_over_the_top_at_300_°C_per_s": "2.6e+13", "log10_rate_constant_per_s": {"rev-vdW-DF2": [0.0, 2.4, 4.1], "r²SCAN+rVV10": [-2.2, 0.6, 2.6], "optB88-vdW": [-0.9, 1.6, 3.5], "RPBE": [1.4, 3.6, 5.1], "range": [3.6, 3.0, 2.5], "range_without_RPBE": [2.2, 1.8, 1.5]}}, "backward": {"rev-vdW-DF2_zero_point_change_to_the_top_eV": -0.04, "rev-vdW-DF2_prefactor_over_the_top_at_300_°C_per_s": "5.9e+12", "log10_rate_constant_per_s": {"rev-vdW-DF2": [3.1, 4.8, 6.0], "r²SCAN+rVV10": [2.3, 4.1, 5.4], "optB88-vdW": [3.1, 4.8, 6.0], "RPBE": [2.9, 4.7, 5.9], "range": [0.8, 0.7, 0.6], "range_without_RPBE": [0.8, 0.7, 0.6]}}}, "in_rev-vdW-DF2": {"apart": {"Cu(acac)*": "Cu to 3 Al; O to 1 Al; C to 1 Al; O to 2 Al", "Cu(CH3C(O)CHC(CH2)O)*": "Cu to 4 Al and 1 Cu; C to 1 Al; O to 1 Al (×2)", "H*": "H to 1 Al"}, "along_the_path": {"before": {"eV_against_the_top_on_the_structures_mesh": -0.71, "parting_C11–H12_Å": 1.1, "bonded": "Cu to 4 Al and 1 Cu; O to 1 Al; O to 2 Al"}, "top": {"eV_against_the_top_on_the_structures_mesh": 0.0, "parting_C11–H12_Å": 1.61, "bonded": "Cu to 4 Al and 1 Cu; O to 1 Al; H to 1 Al; O to 2 Al"}, "after": {"eV_against_the_top_on_the_structures_mesh": -0.54, "parting_C11–H12_Å": 3.79, "bonded": "Cu to 4 Al and 1 Cu; O to 1 Al; H to 1 Al; O to 2 Al"}}, "at_the_top": {"bonds_to_the_slab_Å": {"Cu1–Cu(s)": [2.37], "Cu1–Al(s)": [2.44, 2.58, 2.61, 2.92], "O7–Al(s)": [1.84], "H12–Al(s)": [1.76], "O15–Al(s)": [1.93, 1.97]}, "own_bonds_Å": {"C2–C6": 1.49, "Cu1–O7": 2.04, "C6–O7": 1.35, "C6–C8": 1.37, "C8–C10": 1.43, "C10–C11": 1.39, "C10–O15": 1.38}, "bader_charge_e": -2.55, "bader_charges_e": {"Cu1": -0.48, "C2": 0.03, "C6": 0.53, "O7": -1.33, "C8": -0.02, "C10": 0.49, "C11": -0.04, "O15": -1.44}, "work_function_eV": {"clean": 4.06, "with_it": 3.73}, "d_band_centre_of_the_bonded_atoms_when_clean_eV": -3.8, "largest_move_of_a_slab_atom_Å": 0.79, "wavenumbers_cm-1": "882i 47 85 97 116 133 155 172 195 210 235 245 272 337 441 443 480 553 565 626 671 768 797 888 901 917 969 1007 1013 1083 1164 1271 1295 1353 1371 1409 1423 1510 1580 2904 2948 3035 3040 3099 3127", "structure_Å": "Cu1 0.00 0.00 1.28; C2 0.33 -1.76 4.07; H3 -0.52 -2.09 3.45; H4 0.40 -2.40 4.96; H5 0.11 -0.73 4.39; C6 1.58 -1.78 3.27; O7 1.56 -0.97 2.18; C8 2.68 -2.55 3.57; H9 2.60 -3.19 4.45; C10 3.93 -2.60 2.89; C11 4.89 -3.56 3.16; H12 4.65 -4.56 1.92; H13 5.92 -3.41 2.84; H14 4.75 -4.20 4.04; O15 4.12 -1.81 1.78; Cu(s) 0.20 -0.04 -1.07; Al(s) 1.13 2.02 0.09; Al(s) 2.61 -1.16 0.68; Al(s) -1.95 0.90 0.14; Al(s) -0.82 -2.12 0.06; Al(s) 4.32 -5.08 0.27; Al(s) 5.28 -2.10 0.25"}}, "doubts": ["Some of these results are doubtful; see the notes after them."], "notes_on_the_results": {"doubts": ["Cu(acac)* moves distant atoms of the slab by up to 0.51 Å, so its energy may include a change of the face itself.", "The top moves an atom of the slab by 0.79 Å, so it doesn't simply lie on the face as that was cut."]}, "run_times": ["a search for a fragment's poses with the learned potential PET-MAD (103 atoms): 815 s on 16 vCPUs (AMD EPYC).", "a search for a step's saddles with the learned potential PET-MAD (103 atoms): 1,437 s on 16 vCPUs (AMD EPYC).", "rev-vdW-DF2 search for a saddle and its ends in our DFT code, with the learned potential PET-MAD choosing the steps, 2 runs (103 atoms): 633 to 976 s each on 32 vCPUs (AMD EPYC).", "rev-vdW-DF2 relaxation of a slab in our DFT code (88 atoms): 45 s on 16 vCPUs (AMD EPYC).", "rev-vdW-DF2 single point on a slab in our DFT code, with a search for lower electronic states, 3 runs (88 to 103 atoms): 29 to 337 s each on 16 vCPUs (AMD EPYC).", "r²SCAN+rVV10 single point on a slab in our DFT code, with a search for lower electronic states, 2 runs (88 to 103 atoms): 112 to 225 s each on 16 vCPUs (AMD EPYC).", "optB88-vdW single point on a slab in our DFT code, with a search for lower electronic states, 2 runs (88 to 103 atoms): 32 to 79 s each on 16 vCPUs (AMD EPYC).", "RPBE single point on a slab in our DFT code, with a search for lower electronic states, 2 runs (88 to 103 atoms): 34 to 42 s each on 16 vCPUs (AMD EPYC).", "searches for saddles and their ends with a learned potential, and not DFT (103 atoms): 30 s on one shared H100.", "rev-vdW-DF2 force constants of an adsorbate by finite differences in our DFT code, 3 runs (103 atoms): 704 to 966 s each on 16 vCPUs (AMD EPYC)."]}